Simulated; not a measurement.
{"formula": "Sr2Zn2Sn", "space_group": "C2/m", "property": "relaxed structure and formation energy", "method": {"name": "r²SCAN", "program": "dft", "known_error": "On alloys and other crystals with few anions or none in our tests, it missed measured formation enthalpies by 0.05 eV per atom and volumes by 1.5% on average. Its competing phases and elements may have used any of our builds. Put on one zero, their energies agreed within 0.13 meV per atom in nine of ten, but about one magnetic run in fifty ended in another state."}, "notes": ["A learned potential took the relaxation's first steps, and DFT finished it. No distortion of lower symmetry was looked for, except any that an order of spins or orbitals brings, so the crystal may be unstable against one.", "The values with spin–orbit coupling rest on a further run, with no atom moved. All the others leave it out.", "The hull is built from a list of measured and predicted phases of these elements, in the same method. Most of those were relaxed by a learned potential and then loosely by DFT, which in a few left the potential's cell as it was.", "The states at the Fermi level are averaged over about 0.1 eV.", "A label such as Sr1 counts that element's sites, in the structure's order.", "The formation energy is relative to fcc Sr (ferromagnetic in r²SCAN, unlike the real metal; the moments lower that metal by about 8 meV per Sr atom), hcp Zn and grey Sn.", "Our list of phases has no other structure of this formula, so none was compared.", "r²SCAN puts grey tin, the reference for Sn, about 0.1 eV per atom too far below white tin, the metal (against the real difference in Mehl et al., arXiv:2010.07168). So a metal's formation energy can be about 0.1 eV too high for each Sn atom, as our fit to measured intermetallics also finds, with a wide scatter. That changes its energy above the hull only where elemental Sn is a competing phase."], "structure": {"cell": {"a": 11.445, "b": 4.747, "c": 11.766, "beta": 117.27}, "sites": [["Sr", "4i", 0.0235, 0, 0.3426], ["Sr", "4i", 0.1983, 0, 0.1101], ["Zn", "4i", 0.3677, 0, 0.4482], ["Zn", "4i", 0.4952, 0, 0.1073], ["Sn", "4i", 0.2738, 0, 0.6616]], "relaxed_in": "r²SCAN", "before_relaxation": {"source": "a calculated one from the Alexandria database", "space_group": "C2/m", "cell": {"a": 11.574, "b": 4.765, "c": 11.806, "beta": 117.27}, "sites": [["Sr", "4i", 0.0207, 0, 0.3406], ["Sr", "4i", 0.197, 0, 0.1094], ["Zn", "4i", 0.3674, 0, 0.4479], ["Zn", "4i", 0.4918, 0, 0.1078], ["Sn", "4i", 0.2742, 0, 0.6599]]}}, "values": {"formation_energy_eV_per_atom": -0.433, "energy_above_hull_meV_per_atom": 96, "cohesive_energy_eV_per_atom": 2.39, "band_gap_eV": 0.0, "states_at_fermi_level_per_eV_per_atom": 0.32, "unenhanced_sommerfeld_coefficient_mJ_per_K2_per_mol_of_atoms": 0.76, "density_g_per_cm3": 4.96, "volume_Å3_per_atom": 28.41, "magnetic_order": "none", "formation_energy_with_spin_orbit_eV_per_atom": -0.434, "band_gap_with_spin_orbit_eV": 0.0, "states_at_fermi_level_with_spin_orbit_per_eV_per_atom": 0.32, "dimensions_of_bonding": 3, "is_polar": false, "nearest_neighbours_Å": {"Zn–Zn": 2.58, "Zn–Sn": 2.79, "Sr–Zn": 3.23}, "neighbours": {"Sr1": "7 Zn (2 at 3.23, 2 at 3.52 and 3 at 3.55 Å), 4 Sn (2 at 3.33, 1 at 3.38 and 1 at 3.53 Å) and 4 Sr (1 at 3.98, 1 at 4.06 and 2 at 4.20 Å)", "Sr2": "6 Zn at 3.31 to 3.54 Å, 2 Sn at 3.49 Å and 6 Sr (1 at 4.06, 3 at 4.07 and 2 at 4.20 Å)", "Zn1": "1 Zn at 2.70 Å, 3 Sn (2 at 2.83 and 1 at 3.15 Å) and 6 Sr at 3.23 to 3.55 Å", "Zn2": "1 Zn at 2.58 Å, 1 Sn at 2.79 Å (Zn–Zn–Sn 121°) and 7 Sr at 3.31 to 3.55 Å", "Sn": "4 Zn (1 at 2.79, 2 at 2.83 and 1 at 3.15 Å) and 6 Sr at 3.33 to 3.53 Å"}, "lowest_mixture_of_other_formulas": [{"formula": "Sr2Sn", "space_group": "Pnma", "share_of_atoms": 0.4, "formation_energy_eV_per_atom": -0.753, "structure_is_from": "the Materials Project"}, {"formula": "SrZn5", "space_group": "Pnma", "share_of_atoms": 0.4, "formation_energy_eV_per_atom": -0.26, "structure_is_from": "the Materials Project"}, {"formula": "SrZnSn", "space_group": "P6_3/mmc", "share_of_atoms": 0.2, "formation_energy_eV_per_atom": -0.62, "structure_is_from": "the Materials Project"}], "energy_above_that_mixture_meV_per_atom": 96}, "notes_on_the_results": {"notes": ["No lower state came from starting with parallel or opposed spins. The first, coarse run had moments, which died in the relaxation."]}, "run_times": {"relaxation_and_ground_state": ["The learned potential PET-MAD, first guess at the structure, which DFT may not use (10 atoms): 11 s on 4 vCPUs (Intel Xeon).", "r²SCAN single point, 4 runs (10 atoms): from 13 s (128 k-points, light settings) to 21 s (40 k-points, spin-polarised) on 4 vCPUs (AMD EPYC), summing to 69 s.", "r²SCAN single point, 9 runs: from 10 s (10 atoms, 128 k-points, spin-polarised, light settings) to 32 s (20 atoms, 72 k-points, spin-polarised, light settings) on 16 vCPUs (AMD EPYC), summing to 2.7 min.", "r²SCAN relaxation (10 atoms, 128 k-points, spin-polarised, 5 steps): 25 s on 16 vCPUs (AMD EPYC).", "r²SCAN single point with band energies (10 atoms, 196 k-points, bands at 254 k-points): 22 s on 16 vCPUs (AMD EPYC).", "r²SCAN single point with density of states (10 atoms, 100 k-points, 800-point k-mesh for the density of states): 11 s on 16 vCPUs (AMD EPYC).", "r²SCAN+SOC single point with density of states (10 atoms, 100 k-points, 800-point k-mesh for the density of states): 57 s on 16 vCPUs (AMD EPYC).", "Together these used 79 vCPU-minutes."]}}